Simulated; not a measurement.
{"formula": "KBe2ScF8", "space_group": "C2/m", "property": "band gap", "method": {"name": "HSE06, without phonons or spin–orbit coupling, but for the values that name the coupling", "program": "dft"}, "notes": ["Coordinates of k are in the reciprocal axes of the conventional cell."], "values": {"band_gap_eV": 8.43, "gap_type": "direct", "valence_top_at": "Γ", "conduction_bottom_at": "Γ", "least_direct_gap_eV": 8.43, "band_gap_with_spin_orbit_eV": 8.43}, "structure": {"cell": {"a": 8.262, "b": 5.328, "c": 7.844, "beta": 93.56}, "sites": [["K", "2a", 0, 0, 0], ["Be", "4i", 0.3693, 0, 0.7169], ["Sc", "2c", 0, 0, 0.5], ["F", "4i", 0.2377, 0, 0.5629], ["F", "4i", 0.3058, 0, 0.8884], ["F", "8j", 0.0239, 0.2604, 0.3154]], "relaxed_in": "r²SCAN", "starting_structure": "a calculated one from the Alexandria database"}, "ground_state": {"method": "r²SCAN", "program": "dft", "energy_above_hull_meV_per_atom": 27, "band_gap_eV": 6.57, "magnetic_order": "none"}, "notes_on_the_results": {"notes": ["The conduction bands are as low at the zone-boundary point k = (1, 0, 0), to within 0.01 eV.", "Spin–orbit coupling doesn't change the gap in r²SCAN on this structure, and so is taken not to change HSE06's."], "on_the_method": {"known_error": "In our tests on 19 halides to which it gave over 6 eV, HSE06 was 2 eV narrower than the measured gap on average."}}, "run_times": {"this_property": ["HSE06 single point with band energies (12 atoms, 30 k-points, bands at 6 k-points): 11 s on 16 vCPUs (Intel Xeon).", "r²SCAN+SOC single point with band energies (12 atoms, 48 k-points, with a search for the band edges over many further k-points): 8 s on 16 vCPUs (Intel Xeon).", "Together these used 5.1 vCPU-minutes.", "Of these, the runs added for a study of the band edges with spin–orbit coupling (methods run: r²SCAN+SOC) used 2.1 vCPU-minutes.", "A calculation may also rest on runs that weren't added for it."]}}